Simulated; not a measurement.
{"formula": "SnO", "space_group": "Pmn2_1", "property": "relaxed structure and formation energy", "method": {"name": "r²SCAN+rVV10", "program": "our DFT code", "known_error": "On layered crystals in our tests, it missed measured formation enthalpies by 0.08 eV per atom and volumes by 1.9% on average. Its competing phases and elements may have used one too. Put on one zero, their energies agreed within 0.13 meV per atom in nine of ten, but about one magnetic run in fifty ended in another state."}, "notes": ["A learned potential took the relaxation's first steps, and DFT finished it. No distortion of lower symmetry was looked for, except any that an order of spins or orbitals brings, so the crystal may be unstable against one.", "The values with spin–orbit coupling rest on a further run, with no atom moved. All the others leave it out. In our tests on six compounds, our DFT code and VASP differed by 0.01 eV per atom on average in the coupling's effect on the formation energy.", "The hull is built from a list of measured and predicted phases of these elements, in the same method. Most of those were relaxed by a learned potential and then loosely by DFT, which in a few left the potential's cell as it was.", "The formation energy is relative to grey Sn and O₂ molecules.", "A real form can lie above another if it is made at high pressure or temperature. DFT can also misrank two forms, as r²SCAN puts rutile above anatase, and hcp Co above bcc.", "The gap in r²SCAN+rVV10 is typically 20 to 30% too narrow, by our tests."], "structure": {"cell": {"a": 3.303, "b": 5.757, "c": 4.001}, "sites": [["Sn", "2a", 0, 0.2295, 0], ["O", "2a", 0, 0.8936, 0.2156]], "relaxed_in": "r²SCAN+rVV10", "before_relaxation": {"source": "a calculated one from the Materials Project", "space_group": "Pmn2_1", "cell": {"a": 3.355, "b": 5.674, "c": 4.222}, "sites": [["Sn", "2a", 0, 0.2319, 0], ["O", "2a", 0, 0.8913, 0.2237]]}}, "values": {"formation_energy_eV_per_atom": -1.335, "energy_above_hull_meV_per_atom": 130, "cohesive_energy_eV_per_atom": 4.49, "band_gap_eV": 1.66, "gap_is_direct": false, "least_direct_gap_eV": 2.35, "density_g_per_cm3": 5.88, "volume_Å3_per_atom": 19.02, "magnetic_order": "none", "formation_energy_with_spin_orbit_eV_per_atom": -1.324, "band_gap_with_spin_orbit_eV": 1.58, "least_direct_gap_with_spin_orbit_eV": 2.27, "dimensions_of_bonding": 2, "is_polar": true, "nearest_neighbours_Å": {"Sn–O": 2.12}, "neighbours": {"Sn": "3 O (1 at 2.12 and 2 at 2.13 Å) [distorted SnO₃ trigonal pyramid]", "O": "3 Sn (1 at 2.12 and 2 at 2.13 Å)"}, "shortest_distances_of_other_pairs_Å": {"Sn–Sn": 3.3}, "lowest_mixture_of_other_formulas": [{"formula": "SnO2", "space_group": "P4_2/mnm", "share_of_atoms": 0.75, "formation_energy_eV_per_atom": -1.953, "structure_is_from": "the Materials Project"}, {"formula": "Sn", "share_of_atoms": 0.25}], "energy_above_that_mixture_meV_per_atom": 130}, "measured": ["Measured on SnO (P4/nmm): band gap 0.7 eV (indirect, approximate).", "Measured on SnO (P4/nmm): band gap 0.7 eV.", "Measured on SnO (P4/nmm): cohesive energy 837.1 kJ/mol (standard enthalpy of atomisation at 298 K).", "Measured on SnO (P4/nmm): cohesive energy 837.1 kJ/mol (atomisation enthalpy at 298 K).", "Measured on SnO (tetragonal, PbO (red) type, P4/nmm): density 6.25 g/cm³.", "Measured on SnO (cubic or tetragonal): density 6.446 g/cm³.", "Measured on SnO (tP4, P4/nmm): density 6.45 g/cm³.", "Measured on SnO (P4/nmm): formation enthalpy -285.8 kJ/mol (298 K).", "Measured on SnO (P4/nmm): formation enthalpy -280.7 kJ/mol (298 K).", "Measured on SnO (P4/nmm): smallest direct gap 2.27 eV.", "Measured on SnO (P4/nmm): smallest direct gap 2.5 eV.", "Measured on SnO (P4/nmm): volume 17.46 Å³/atom (diffraction).", "Measured on SnO (P4/nmm): volume 17.48 Å³/atom (diffraction).", "Measured on SnO (P4/nmm): volume 18.13 Å³/atom (296 K, diffraction)."], "notes_on_the_results": {"notes": ["Through its 3 O, Sn shares corners with 6 Sn (Sn–O–Sn 102 to 121°).", "The strongest bonds, judged by their lengths, form layers, and the shortest contact between those is Sn–O at 3.92 Å.", "Another structure of this formula, a measured one (COD 1100021) in space group P4/nmm, lies 91 meV per atom below the crystal. That structure has a formation energy of −1.426 eV per atom and 17.2 Å³ per atom, and is listed with 4 atoms in its primitive cell. On its own mesh of k-points, that structure's gap is 0.1 eV in r²SCAN+rVV10 (a full calculation, which looks between those k-points, may find it up to 1 eV narrower, or closed).", "The relaxed crystal is itself among the listed phases, one from the Materials Project, and the Materials Project or the COD lists a sample in its space group.", "No moments survive from a start with parallel spins.", "The band gap is indirect, from Γ to a point near k = (0.39, 0.5, 0.01). The least direct gap lies at a point near k = (0.39, 0.5, 0.01). Here k is in the reciprocal axes of the conventional cell."]}, "run_times": {"relaxation_and_ground_state": ["Our DFT code, r²SCAN+rVV10 single point, 2 runs (4 atoms): 5 s (90 k-points) and 6 s (108 k-points, spin-polarised) on 4 vCPUs (AMD EPYC).", "Our DFT code, r²SCAN+rVV10 relaxation, 2 runs (4 atoms): 10 s (108 k-points, 10 steps) and 14 s (490 k-points, 4 steps) on 4 vCPUs (AMD EPYC).", "Our DFT code, r²SCAN+rVV10 single point with band energies, 3 runs (4 atoms, 120 k-points): from 5 s (bands at 22 k-points) to 8 s (bands at 151 k-points) on 4 vCPUs (AMD EPYC), summing to 18 s.", "Our DFT code, r²SCAN+rVV10+SOC single point with band energies (4 atoms, 90 k-points, bands at 15 k-points): 8 s on 4 vCPUs (AMD EPYC).", "Together these used 4.1 vCPU-minutes."]}}